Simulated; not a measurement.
{"formula": "Ta2GaC", "space_group": "R-3m", "property": "plasma frequency and Fermi velocity", "method": {"name": "r²SCAN", "program": "The DFT code and BoltzTraP2 26.3.1", "known_error": "In our tests on 28 metals, its plasma frequencies missed the measured ones by 13% in the median and were mostly too high, most of all in the magnets Fe and FeSn, at 1.7 and 2.6 times the measured."}, "notes": ["BoltzTraP2 interpolated the bands from 1045 irreducible k-points. The sums over the Fermi surface are at 300 K, without spin–orbit coupling. The plasma frequency is Drude's, unscreened. All electrons are taken to have one mean free path λ, which isn't calculated. Correlations that make electrons heavier are left out."], "caution": "The crystal's structure or ground state is in some doubt; see the notes after the results.", "values": {"plasma_frequency_eV": 5.31, "rms_fermi_velocity_1e5_m_per_s": 5.92, "resistivity_times_mean_free_path_1e-16_ohm_m2": 11.2, "lowest_plasma_frequency_eV": 5.13, "highest_plasma_frequency_eV": 5.4, "resistivity_times_mean_free_path_along_best_axis_1e-16_ohm_m2": 10.7, "resistivity_times_mean_free_path_along_worst_axis_1e-16_ohm_m2": 12.4}, "structure": {"cell": {"a": 3.121, "c": 20.436}, "sites": [["Ta", "6c", 0, 0, 0.2255], ["Ga", "3a", 0, 0, 0], ["C", "3b", 0, 0, 0.5]], "relaxed_in": "r²SCAN", "starting_structure": "a calculated one from the Alexandria database"}, "ground_state": {"method": "r²SCAN", "program": "dft", "energy_above_hull_meV_per_atom": 108, "magnetic_order": "none"}, "notes_on_the_results": {"notes": ["The plasma frequency is 5.40 eV in the ab plane and 5.13 along c, with a root mean square of 5.31. On their own k-mesh, these sums have 0.44 states per eV and atom at the Fermi level.", "The resistivity times λ is 10.7 × 10⁻¹⁶ Ω m² in the ab plane and 12.4 along c, with a harmonic mean of 11.2.", "The remaining notes are on the crystal's structure and ground state.", "The crystal's relaxation began in space group C2/m with 4 atoms in the primitive cell, and ended within 0.03 Å of the higher symmetry of space group R-3m.", "The crystal lies 108 meV per atom above another structure of this formula, one from the Materials Project in space group P6_3/mmc."]}, "run_times": {"this_property": ["r²SCAN single point with band energies, 2 runs (4 atoms, 845 k-points): 14 s (bands at 320 k-points) and 15 s (bands at 345 k-points) on 4 vCPUs (AMD EPYC).", "r²SCAN single point with band energies (4 atoms, 845 k-points, bands at 1,045 k-points): 9 s on 16 vCPUs (AMD EPYC).", "BoltzTraP2, band interpolation and Boltzmann transport, 2 runs (4 atoms, 3 bands): 11 s (345 irreducible k-points) and 13 s (1,045 irreducible k-points) on 4 vCPUs (AMD EPYC).", "Together these used 5.9 vCPU-minutes."]}}